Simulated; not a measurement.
{"formula": "SnSiSe3", "space_group": "P2_1/c", "property": "point defect", "of": {"defect": "Sn on Se's site", "site": ["Se", "4e", 0.5102, 0.7237, 0.8065]}, "method": {"name": "r²SCAN+rVV10 supercell at one k-point, searched from several starting structures in PBEsol, corrected for its size, and set against HSE06's band edges", "program": "VASP 6.6.1, with our DFT code for the band edges and the permittivity, and pydefect 0.10.1 for the correction"}, "notes": ["Charges from +2 to −2 were calculated, in a supercell of 60 atoms whose images lie 10.9 Å apart. There, at one mean-value k-point, away from Γ, VASP relaxed 18 defect structures with PBEsol, and then, with r²SCAN+rVV10, the best at each charge that the defect held. A relaxation stops, often at its first step in the second functional, once it is predicted to gain under 4 meV more in the first or 8 meV in the second, and that gain is counted. One that runs out of steps may have up to 50 meV left. The size correction (after Kumagai and Oba) uses a static permittivity of 9 to 29 by axis. Of three sites it is on the one that is lowest at a charge of −2, by 0.50 and 0.67 eV in PBEsol. Its other charges were started only there, and on another site its levels may differ.", "The remaining notes are on the crystal's structure and ground state.", "The gap in r²SCAN+rVV10 is typically 20 to 30% too narrow, by our tests."], "caution": "Some of these results are doubtful; see the notes after them.", "values": {"host_band_gap_eV": 2.21, "stable_charges": [1, 0, -1, -2], "transition_levels": [{"charges": "+1/0", "above_valence_band_eV": 0.33, "below_conduction_band_eV": 1.88}, {"charges": "0/-1", "above_valence_band_eV": 1.1, "below_conduction_band_eV": 1.11}, {"charges": "-1/-2", "above_valence_band_eV": 1.14, "below_conduction_band_eV": 1.07}], "formation_energy_with_fermi_level_at_valence_band_top_eV": {"+2": 1.7, "+1": 1.45, "0": 1.78, "-1": 2.88, "-2": 4.02}, "formation_energy_with_fermi_level_in_mid_gap_eV": 1.77, "growth_for_these_energies": {"favours_the_defect": "most", "chemical_potentials_from_elements_at_0_K_eV": {"Sn": -0.2, "Se": -0.76}, "in_equilibrium_with": ["the phases into which the crystal would decompose, in its place", "elemental Si", "solid SiSe₂ (structure by analogy)", "solid SnSe from the Materials Project"]}, "opposite_growth": {"chemical_potentials_from_elements_at_0_K_eV": {"Sn": -0.58, "Se": -0.37}, "in_equilibrium_with": ["the phases into which the crystal would decompose, in its place", "solid SnSe from the Materials Project", "solid SnSe₂ from the Materials Project"], "adds_to_formation_energy_eV": 0.77}, "unpaired_electrons": {"+1": 1, "0": 0, "-1": 1, "-2": 0}, "capture_of_a_carrier": {"charge_before": 0, "captures": "electron", "zero_phonon_line_eV": 1.11, "relaxation_energy_eV": 0.34, "mean_phonon_energy_meV": 22, "huang_rhys_factor": 15.3, "classical_barrier_to_nonradiative_capture_eV": 0.43, "emission_peak_if_radiative_eV": 0.77, "emission_width_at_300_K_eV": 0.32}}, "structure": {"cell": {"a": 7.502, "b": 10.893, "c": 7.007, "beta": 105.83}, "sites": [["Sn", "4e", 0.1307, 0.0617, 0.2821], ["Si", "4e", 0.3125, 0.7151, 0.4887], ["Se", "4e", 0.0481, 0.6756, 0.9072], ["Se", "4e", 0.23, 0.5156, 0.4224], ["Se", "4e", 0.5102, 0.7237, 0.8065]], "relaxed_in": "r²SCAN+rVV10", "starting_structure": "a calculated one from the Alexandria database"}, "ground_state": {"method": "r²SCAN+rVV10", "program": "our DFT code", "energy_above_hull_meV_per_atom": 10, "magnetic_order": "none"}, "notes_on_the_results": {"notes": ["Aligned by the mean electrostatic potential, HSE06's valence-band top lies 0.17 eV below r²SCAN+rVV10's, and its conduction-band bottom 0.19 eV above r²SCAN+rVV10's, whose gap is 1.84 eV with the supercell's settings. These values leave out spin–orbit coupling, which narrows the ground state's gap by 0.04 eV. Unless it is said below, a deep level stays put while those edges move, so its depth changes by that edge's shift.", "At a charge of −2, it has 2 Si at 2.56 to 2.59 Å and 3 Sn at 3.15 to 3.30 Å, where Se had 2 Si at 2.31 Å, and lies 0.5 Å off the site, and one Sn atom has moved 1.0 Å towards the defect's site. At a charge of −1, with one unpaired electron and 50% of the atoms' spin on one Sn, it has 2 Si at 2.59 Å and 2 Sn at 3.27 to 3.37 Å, where Se had 2 Si at 2.31 Å, and lies 0.5 Å off the site. At a charge of 0, it has 2 Si at 2.63 Å and 1 Sn at 3.29 Å, where Se had 2 Si at 2.31 Å, and lies 0.6 Å off the site. At a charge of +1, with one unpaired electron, it has 2 Si at 2.65 Å and 1 Sn at 3.31 Å, where Se had 2 Si at 2.31 Å, and lies 0.5 Å off the site.", "These energies put the crystal 10 meV per atom above its competing phases of other formulas, which is within the functional's error, so it is taken as level with them, which narrows the chemical potentials' range or fixes them.", "At a charge of 0 the defect can capture an electron from the conduction-band bottom, which frees 1.11 eV. The atoms then move, by 6.5 amu^½ Å in mass-weighted distance, and give 0.34 eV to phonons, so the emission peaks at 0.77 eV. Of that relaxation, 0.13 eV is the correction for the cell's size, mostly for the ions' polarisation beyond it. The motion and its forces are only those within the cell. By the forces that set off that motion, the phonons' mean energy is 22 meV, and so the Huang–Rhys factor is 15. That makes the band 0.21 eV wide at half its height in the cold, and 0.32 eV at 300 K. The two states' parabolas cross 0.43 eV up, which is the classical barrier to capture without light. Any error in HSE06's gap passes into these energies. Stiff modes rule the phonons' mean energy, so the Huang–Rhys factor is a lower bound. In our tests in GaN, this method's emission peaks were 0.15 to 0.9 eV too low.", "With the Fermi level less than 0.20 eV below the conduction-band bottom its energy is below zero, so it would form until it had pushed the Fermi level back.", "At a charge of +2, where it isn't stable, the last carriers may be the band's own, which only so small a cell holds near the defect. The charge −1 is stable by only 0.02 eV, which is within this method's error, so it may not be stable at all. Only the nearest neighbours are listed, so longer bonds may be left out."], "on_the_method": {"known_error": "This sort of defect wasn't checked systematically, but donors' levels deeper than 0.1 eV were 0.4 eV from measured ones on average, and anion vacancies' 0.6 eV; formation energies were 0.5 eV off for Schottky and Frenkel pairs, nearly all in halides, and a like calculation of neutral oxygen vacancies was 0.8 eV off."}}, "run_times": {"this_property": ["Our DFT code, r²SCAN single point (20 atoms, 20 k-points): 14 s on 4 vCPUs (AMD EPYC).", "Our DFT code, r²SCAN single point (20 atoms, 90 k-points): 15 s on 16 vCPUs (AMD EPYC).", "Our DFT code, r²SCAN single point with band energies, 6 runs (20 atoms): from 10 s (20 k-points, bands at 15 k-points) to 21 s (20 k-points, bands at 62 k-points) on 16 vCPUs, summing to 86 s.", "Our DFT code, r²SCAN single point with band energies (20 atoms, 20 k-points, bands at 4 k-points): 18 s on 4 vCPUs (AMD EPYC).", "Our DFT code, HSE06 single point with band energies (20 atoms, 20 k-points, bands at 4 k-points): 3.2 min on 32 vCPUs (Intel Xeon).", "Our DFT code, r²SCAN DFPT Γ-point phonons, permittivity and Born charges with their ground state (20 atoms, 36 k-points, further k-points of its own for the field's response): 4.3 min on 16 vCPUs (Intel Xeon).", "pydefect, finite-size charge corrections, 29 runs: 2 to 6 s each on 4 vCPUs, summing to 73 s.", "Its runs, timed or not, include those on the perfect crystal, and any on an element, but not those behind its hull of competing phases."]}}